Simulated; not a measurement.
{"formula": "C12H19N3O3", "space_group": "P2_1", "property": "electric field gradients and quadrupole couplings", "method": {"name": "r²SCAN+rVV10", "program": "dft", "known_error": "In our tests on 74 crystals, 83 quadrupole couplings of various elements lay typically 10% from the measured ones, and within 25% four times in five, though small ones can be far off."}, "notes": ["The gradients are for atoms at rest. Vzz is the tensor's principal value of largest size. A coupling is the size of eQVzz/h, for the isotope's tabulated quadrupole moment Q (Stone, IAEA, INDC(NDS)-0833, 2021). A site's number counts its element's sites in the structure's order.", "Our tests had no ²H, and no ¹⁴N in a molecule. Where water or a CH₃, NH₃ or NH₄ group turns, a measured coupling is an average, and can be far smaller.", "The remaining notes are on the crystal's structure and ground state.", "In a crystal of molecules, the gap in r²SCAN+rVV10 was typically 35 to 45% narrower than by G₀W₀ in our tests."], "caution": "Some of these results are doubtful; see the notes after them.", "structure": {"cell": {"a": 7.967, "b": 6.325, "c": 12.691, "beta": 92.02}, "sites": [["C", "2a", 0.013, 0, 0.3544], ["C", "2a", 0.1208, 0.8053, 0.3749], ["C", "2a", 0.1393, 0.4712, 0.0834], ["C", "2a", 0.1857, 0.2632, 0.1057], ["C", "2a", 0.1931, 0.5681, 0.9924], ["C", "2a", 0.2229, 0.6509, 0.7486], ["C", "2a", 0.2837, 0.8299, 0.3162], ["C", "2a", 0.2826, 0.1523, 0.0355], ["C", "2a", 0.2932, 0.4595, 0.9223], ["C", "2a", 0.3154, 0.7693, 0.6621], ["C", "2a", 0.3357, 0.2494, 0.944], ["C", "2a", 0.3584, 0.5692, 0.827], ["H", "2a", 0.0479, 0.063, 0.6085], ["H", "2a", 0.0616, 0.5573, 0.1373], ["H", "2a", 0.1159, 0.4947, 0.3297], ["H", "2a", 0.1512, 0.8036, 0.4599], ["H", "2a", 0.1382, 0.3267, 0.7397], ["H", "2a", 0.143, 0.767, 0.7866], ["H", "2a", 0.1452, 0.1877, 0.1772], ["H", "2a", 0.1566, 0.7301, 0.9756], ["H", "2a", 0.2427, 0.2182, 0.4713], ["H", "2a", 0.2573, 0.8331, 0.2311], ["H", "2a", 0.3191, -0.0098, 0.0521], ["H", "2a", 0.3497, 0.9746, 0.3392], ["H", "2a", 0.3388, 0.4011, 0.551], ["H", "2a", 0.3665, 0.6955, 0.3334], ["H", "2a", 0.3536, 0.1369, 0.5804], ["H", "2a", 0.4115, 0.162, 0.8894], ["H", "2a", 0.4347, 0.7054, 0.8515], ["H", "2a", 0.4402, 0.4613, 0.7851], ["H", "2a", 0.4567, 0.2368, 0.4776], ["O", "2a", 0.0525, 0.1737, 0.3939], ["O", "2a", 0.35, 0.9587, 0.6805], ["O", "2a", 0.3587, 0.6655, 0.5822], ["N", "2a", 0.0341, 0.6155, 0.3381], ["N", "2a", 0.1213, 0.4751, 0.7102], ["N", "2a", 0.3472, 0.2492, 0.5198]], "relaxed_in": "r²SCAN+rVV10", "starting_structure": "a measured one from the Crystallography Open Database"}, "values": {"sites": {"C1": {"Vzz_1e21_V_per_m2": 3.94, "asymmetry": 0.51}, "C2": {"Vzz_1e21_V_per_m2": 1.69, "asymmetry": 0.73}, "C3": {"Vzz_1e21_V_per_m2": 3.15, "asymmetry": 0.04}, "C4": {"Vzz_1e21_V_per_m2": 2.78, "asymmetry": 0.22}, "C5": {"Vzz_1e21_V_per_m2": 2.83, "asymmetry": 0.14}, "C6": {"Vzz_1e21_V_per_m2": 2.84, "asymmetry": 0.17}, "C7": {"Vzz_1e21_V_per_m2": 0.88, "asymmetry": 0.11}, "C8": {"Vzz_1e21_V_per_m2": 2.94, "asymmetry": 0.17}, "C9": {"Vzz_1e21_V_per_m2": 2.79, "asymmetry": 0.41}, "C10": {"Vzz_1e21_V_per_m2": 3.87, "asymmetry": 0.28}, "C11": {"Vzz_1e21_V_per_m2": 2.79, "asymmetry": 0.17}, "C12": {"Vzz_1e21_V_per_m2": 0.98, "asymmetry": 0.95}, "H1": {"Vzz_1e21_V_per_m2": 3.71, "asymmetry": 0.14, "isotope": "2H", "quadrupole_coupling_size_MHz": 0.256, "highest_NQR_line_MHz": 0.201}, "H2": {"Vzz_1e21_V_per_m2": 2.79, "asymmetry": 0.06, "isotope": "2H", "quadrupole_coupling_size_MHz": 0.193, "highest_NQR_line_MHz": 0.148}, "H3": {"Vzz_1e21_V_per_m2": 3.7, "asymmetry": 0.13, "isotope": "2H", "quadrupole_coupling_size_MHz": 0.256, "highest_NQR_line_MHz": 0.2}, "H4": {"Vzz_1e21_V_per_m2": 2.56, "asymmetry": 0.05, "isotope": "2H", "quadrupole_coupling_size_MHz": 0.177, "highest_NQR_line_MHz": 0.135}, "H5": {"Vzz_1e21_V_per_m2": 3.33, "asymmetry": 0.16, "isotope": "2H", "quadrupole_coupling_size_MHz": 0.23, "highest_NQR_line_MHz": 0.182}, "H6": {"Vzz_1e21_V_per_m2": 2.65, "asymmetry": 0.06, "isotope": "2H", "quadrupole_coupling_size_MHz": 0.183, "highest_NQR_line_MHz": 0.14}, "H7": {"Vzz_1e21_V_per_m2": 2.91, "asymmetry": 0.07, "isotope": "2H", "quadrupole_coupling_size_MHz": 0.201, "highest_NQR_line_MHz": 0.154}, "H8": {"Vzz_1e21_V_per_m2": 2.85, "asymmetry": 0.06, "isotope": "2H", "quadrupole_coupling_size_MHz": 0.197, "highest_NQR_line_MHz": 0.151}, "H9": {"Vzz_1e21_V_per_m2": 2.57, "asymmetry": 0.0, "isotope": "2H", "quadrupole_coupling_size_MHz": 0.178, "highest_NQR_line_MHz": 0.133}, "H10": {"Vzz_1e21_V_per_m2": 2.78, "asymmetry": 0.03, "isotope": "2H", "quadrupole_coupling_size_MHz": 0.192, "highest_NQR_line_MHz": 0.145}, "H11": {"Vzz_1e21_V_per_m2": 2.88, "asymmetry": 0.05, "isotope": "2H", "quadrupole_coupling_size_MHz": 0.199, "highest_NQR_line_MHz": 0.152}, "H12": {"Vzz_1e21_V_per_m2": 2.82, "asymmetry": 0.04, "isotope": "2H", "quadrupole_coupling_size_MHz": 0.195, "highest_NQR_line_MHz": 0.148}, "H13": {"Vzz_1e21_V_per_m2": 2.38, "asymmetry": 0.01, "isotope": "2H", "quadrupole_coupling_size_MHz": 0.165, "highest_NQR_line_MHz": 0.124}, "H14": {"Vzz_1e21_V_per_m2": 2.74, "asymmetry": 0.03, "isotope": "2H", "quadrupole_coupling_size_MHz": 0.189, "highest_NQR_line_MHz": 0.143}, "H15": {"Vzz_1e21_V_per_m2": 2.25, "asymmetry": 0.02, "isotope": "2H", "quadrupole_coupling_size_MHz": 0.156, "highest_NQR_line_MHz": 0.117}, "H16": {"Vzz_1e21_V_per_m2": 2.82, "asymmetry": 0.08, "isotope": "2H", "quadrupole_coupling_size_MHz": 0.195, "highest_NQR_line_MHz": 0.15}, "H17": {"Vzz_1e21_V_per_m2": 2.7, "asymmetry": 0.02, "isotope": "2H", "quadrupole_coupling_size_MHz": 0.186, "highest_NQR_line_MHz": 0.141}, "H18": {"Vzz_1e21_V_per_m2": 2.71, "asymmetry": 0.04, "isotope": "2H", "quadrupole_coupling_size_MHz": 0.187, "highest_NQR_line_MHz": 0.142}, "H19": {"Vzz_1e21_V_per_m2": 2.38, "asymmetry": 0.01, "isotope": "2H", "quadrupole_coupling_size_MHz": 0.165, "highest_NQR_line_MHz": 0.124}, "O1": {"Vzz_1e21_V_per_m2": -13.3, "asymmetry": 0.48, "isotope": "17O", "quadrupole_coupling_size_MHz": 8.26, "highest_NQR_line_MHz": 2.38}, "O2": {"Vzz_1e21_V_per_m2": -13.2, "asymmetry": 0.43, "isotope": "17O", "quadrupole_coupling_size_MHz": 8.19, "highest_NQR_line_MHz": 2.38}, "O3": {"Vzz_1e21_V_per_m2": -11.6, "asymmetry": 0.73, "isotope": "17O", "quadrupole_coupling_size_MHz": 7.17, "highest_NQR_line_MHz": 1.98}, "N1": {"Vzz_1e21_V_per_m2": -9.39, "asymmetry": 0.22, "Vzz_axis": "at 68° to the line to its nearest atom, an H", "isotope": "14N", "quadrupole_coupling_size_MHz": 4.64, "highest_NQR_line_MHz": 3.74}, "N2": {"Vzz_1e21_V_per_m2": -6.82, "asymmetry": 0.34, "Vzz_axis": "at 88° to the line to its nearest atom, an H", "isotope": "14N", "quadrupole_coupling_size_MHz": 3.37, "highest_NQR_line_MHz": 2.82}, "N3": {"Vzz_1e21_V_per_m2": 0.44, "asymmetry": 0.28, "Vzz_axis": "towards a neighbouring H", "isotope": "14N", "quadrupole_coupling_size_MHz": 0.217, "highest_NQR_line_MHz": 0.178}}}, "ground_state": {"method": "r²SCAN+rVV10", "program": "dft", "energy_above_hull_meV_per_atom": 110, "magnetic_order": "none"}, "notes_on_the_results": {"notes": ["By Löwdin's projections, N1's p orbital along the axis of Vzz holds 1.76 electrons, and the two across it 1.24 each on average; N2's p orbital along the axis of Vzz holds 1.59 electrons, and the two across it 1.24 each on average; N3's p orbital along the axis of Vzz holds 1.42 electrons, and the two across it 1.43 each on average. These counts move charge from anions to cations, so they compare only between sites with like neighbours, and to about 0.03 electron. In our tests such counts followed large changes of a gradient, but not always those of about 10%.", "Where the asymmetry is near 1, Vzz's sign and axis say little."]}, "run_times": {"this_property": ["r²SCAN+rVV10 single point with electric field gradients (74 atoms, 72 k-points): 41 s on 16 vCPUs (Intel Xeon).", "r²SCAN+rVV10 single point (74 atoms, 72 k-points): 64 s on 16 vCPUs (Intel Xeon).", "Together these used 28 vCPU-minutes."]}}